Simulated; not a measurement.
{"formula": "HfRuRhSn", "space_group": "F-43m", "property": "a calculation that gave no result", "of": {"calculation": "magnetocrystalline anisotropy", "settings": {"functional": "r2SCAN", "self-consistent": false}}, "method": {"name": "magnetocrystalline anisotropy, for the crystal as relaxed in r²SCAN", "program": "dft"}, "notes": ["The remaining notes are on the crystal's structure and ground state.", "The magnetic orders were compared without spin–orbit coupling, which is strong on Ru, and can change which is lowest.", "r²SCAN can give a metal moments that are too large, or that the real one lacks, and can choose the wrong order."], "caution": "The crystal's structure or ground state is in some doubt; see the notes after the results.", "structure": {"cell": {"a": 6.441}, "sites": [["Hf", "4a", 0, 0, 0], ["Ru", "4c", 0.25, 0.25, 0.25], ["Rh", "4d", 0.75, 0.75, 0.75], ["Sn", "4b", 0.5, 0.5, 0.5]], "relaxed_in": "r²SCAN", "starting_structure": "a calculated one from the Alexandria database"}, "ground_state": {"method": "r²SCAN", "program": "dft", "energy_above_hull_meV_per_atom": 61, "magnetic_order": "ferromagnetic", "kind_of_order_is_decided_in_this_method": false}, "notes_on_the_results": {"notes": ["No orbital moments are given, since the spins' response to spin–orbit coupling could not be solved. By its cubic symmetry the crystal has no anisotropy of second order.", "The remaining notes are on the crystal's structure and ground state.", "In the search of magnetic orders, one start lost its moments as it relaxed, and ended about 21 meV per atom below the ground state that is given, in another structure. So the crystal has a lower form."]}, "run_times": {"this_calculation": ["r²SCAN single point with force-theorem magnetic anisotropy, stopped by an error (4 atoms, 8×8×8 k-mesh, spin-polarised): 12 s on 16 vCPUs (AMD EPYC)."]}}